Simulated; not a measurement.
{"formula": "PtTeSe4", "space_group": "C2/m", "property": "point defect", "of": {"defect": "Se vacancy", "site": ["Se", "4i", 0.1329, 0, 0.3474]}, "method": {"name": "DD-RSH-CAM supercell at one k-point, with the atoms held where r²SCAN+rVV10 left them after a search in PBEsol, and corrected for its size", "program": "VASP 6.6.1, with our DFT code for the band gap and the permittivities, and pydefect 0.10.1 for the correction", "known_error": "Seven anion vacancies' levels were 0.2 eV from measured ones on average."}, "notes": ["The remaining notes are on the crystal's structure and ground state.", "Without spin–orbit coupling, a narrow gap in r²SCAN+rVV10 of a compound of Sb, Te, Hg or Tl can be too wide as well as too narrow."], "caution": "Some of these results are doubtful; see the notes after them.", "values": {"host_band_gap_eV": 0.32, "stable_charges": [0], "further_charges_may_be_stable": true, "transition_levels": []}, "structure": {"cell": {"a": 12.075, "b": 3.797, "c": 6.588, "beta": 101.02}, "sites": [["Pt", "2a", 0, 0, 0], ["Te", "2d", 0, 0.5, 0.5], ["Se", "4i", 0.1329, 0, 0.3474], ["Se", "4i", 0.3791, 0, 0.0923]], "relaxed_in": "r²SCAN+rVV10", "starting_structure": "a calculated one from the Open Quantum Materials Database"}, "ground_state": {"method": "r²SCAN+rVV10", "program": "our DFT code", "energy_above_hull_meV_per_atom": 63, "magnetic_order": "none"}, "notes_on_the_results": {"notes": ["Charges from +2 to 0 were calculated, in a supercell of 48 atoms whose images lie 10.1 Å apart. There, at one mean-value k-point, away from Γ, VASP relaxed seven defect structures with PBEsol, and then, with r²SCAN+rVV10, the best at each charge that the defect held. A relaxation stops, often at its first step in the second functional, once it is predicted to gain under 4 meV more in the first or 8 meV in the second, and that gain is counted. One that runs out of steps may have up to 50 meV left. The size correction (after Kumagai and Oba) uses a static permittivity of 13 to 63 by axis, from our DFT code's perturbation theory with r²SCAN. That functional gives this crystal a direct gap of only 0.40 eV, so the permittivity is a rough one, from a coarse k-mesh that avoids the points of high symmetry. Of two sites it is on the one that is lowest at a charge of +2, by 0.40 eV in PBEsol. Its other charges were started only there, and on another site its levels may differ.", "VASP then ran DD-RSH-CAM on one of the defect's structures and on the perfect cell, with the atoms held. Those are the states that were stable in r²SCAN or might become so, and the hybrid hasn't tested any other charge. The valence-band top is the perfect cell's highest level, moved by r²SCAN's step from its k-point to the true top, and the gap of 0.3 eV is DD-RSH-CAM's by our DFT code. These values leave out spin–orbit coupling, which widens the ground state's gap by 0.02 eV. DD-RSH-CAM's share of exact exchange falls from 100% at short range to 5% at long range, which is the inverse of the crystal's electronic permittivity, and is half way between at 0.4 Å. Where a band edge is made of d levels whose shell isn't full, DD-RSH-CAM's gap can be far too wide: by 1 to 3 eV in the monoxides from MnO to NiO (Liu et al., 2020, J. Phys.: Condens. Matter 32, 015502). In our tests it is 0.7 eV too wide in TiO₂, whose shell is empty, and in LiCoO₂, whose cobalt has no moment, it is 6.5 eV where HSE06 gives 4.2.", "The defect is neutral at every Fermi level, with no level found in the gap. No positive state was found to be stable in the gap. No negative state was found to be stable in the gap.", "Counting from the valence-band top, the study from r²SCAN+rVV10's energies, in HSE06's gap of 0.4 eV, has no level in the gap.", "At a charge of 0, its nearest Pt (at first 2.53 Å away) moves about 0.05 Å outwards, and its 2 nearest Te (at first 2.79 Å away) move about 0.15 Å inwards.", "No run was made at a negative charge, since the search stops where PBEsol shows no level of the defect's own for more electrons, so such a state isn't ruled out.", "The remaining notes are on the crystal's structure and ground state.", "The crystal's relaxation began in space group P-1 with 6 atoms in the primitive cell, and ended within 0.03 Å of the higher symmetry of space group C2/m."]}, "run_times": {"this_property": ["Our DFT code, r²SCAN DFPT permittivity and Born charges with their ground state, 2 runs (6 atoms): 91 s (72 k-points) and 16 min (288 k-points, 2,160-point k-mesh for the field's response in a reduced basis, 5,376-point k-mesh for the sum of the electric susceptibility) on 16 vCPUs.", "Our DFT code, RPA@r²SCAN dielectric matrix at one q-point with its ground state (6 atoms, 4 k-points, 1,331 empty bands, 150 eV screening cutoff): 26 s on 16 vCPUs (Intel Xeon).", "Our DFT code, DD-RSH-CAM single point, 2 runs (6 atoms, 112 k-points): 98 s to 2.3 min each on 16 vCPUs.", "Our DFT code, DD-RSH-CAM's screened stand-in single point with band energies, 3 runs (6 atoms, 112 k-points): from 3.1 min (bands at 9 k-points) to 4.9 min (bands at 15 k-points) on 16 vCPUs (Intel Xeon), summing to 12 min.", "Our DFT code, r²SCAN single point, 2 runs (6 atoms): 6 s (72 k-points) and 15 s (288 k-points) on 4 vCPUs (AMD EPYC).", "Our DFT code, r²SCAN single point with band energies (6 atoms, 160 k-points, bands at 390 k-points): 10 s on 16 vCPUs (AMD EPYC).", "Our DFT code, r²SCAN single point with band energies, 2 runs (6 atoms, 160 k-points): 14 s (bands at 91 k-points) and 14 s (bands at 90 k-points) on 4 vCPUs (AMD EPYC).", "Our DFT code, HSE06 single point with band energies, 3 runs (6 atoms, 112 k-points): from 3.0 min (bands at 9 k-points) to 4.0 min (bands at 14 k-points) on 16 vCPUs (AMD EPYC), summing to 10 min.", "Our DFT code, HSE06 single point (6 atoms, 112 k-points): 87 s on 16 vCPUs (AMD EPYC).", "Our DFT code, r²SCAN single point with band energies (6 atoms, 128 k-points, bands at 4 k-points): 10 s on 4 vCPUs (AMD EPYC).", "Our DFT code, r²SCAN DFPT Γ-point phonons with their ground state (6 atoms, 72 k-points): 4.5 min on 16 vCPUs (AMD EPYC).", "pydefect, finite-size charge corrections, 4 runs: 2 to 4 s each on 4 vCPUs (Intel Xeon), summing to 12 s.", "Its runs, timed or not, include those on the perfect crystal, and the semilocal search for the defect's structures."]}}